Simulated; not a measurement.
{"formula": "Sr2Mg4Zn3Ga", "space_group": "P-4m2", "property": "optical response and colour of a metal", "method": {"name": "r²SCAN", "program": "dft", "known_error": "In our tests on 21 metals, its reflectance near 633 nm missed the measured one by 4 percentage points in the median, but by 19 to 28 in copper, TiN and AuAl₂, and in an earlier test by 38 in VN."}, "notes": ["The spectrum is that of independent particles, without local fields or spin–orbit coupling. The free electrons' damping isn't calculated, but taken as 0.1 eV. The transitions between bands are smeared by 0.1 eV, and their lifetimes, which would smooth peaks and dips, are left out.", "A reflectance is a flat surface's at normal incidence, and the colour is that of its mirror reflection in daylight. They and ε are means over polarisations. The film is free-standing and has that mean ε, and the sunlight is AM1.5G. The sphere is far smaller than the wavelength, and a value for a range is a mean over photon energy. The dip is the lowest clear local minimum from 390 to 750 nm, and its place is only rough.", "The lowest plasmon is taken as the first energy at which ε₁ rises through zero with an ε₂ under 2, or under 5 if that zero is sharp. The strongest peak of energy loss can lie far higher. Over 8 eV ε₁ often grazes zero, so the plasmon can be many eV wide, and another zero could have counted. Its energy hasn't been tested against measurement."], "structure": {"cell": {"a": 4.658, "c": 11.246}, "sites": [["Sr", "2g", 0, 0.5, 0.2598], ["Mg", "1a", 0, 0, 0], ["Mg", "1b", 0.5, 0.5, 0], ["Mg", "2g", 0, 0.5, 0.6256], ["Zn", "1c", 0.5, 0.5, 0.5], ["Zn", "2g", 0, 0.5, 0.8655], ["Ga", "1d", 0, 0, 0.5]], "relaxed_in": "r²SCAN", "starting_structure": "a calculated one from the Alexandria database"}, "values": {"unscreened_plasma_energy_of_free_electrons_eV": 4.9, "least_unscreened_plasma_energy_over_polarisations_eV": 3.33, "polarisation_of_plasmon_and_onset": "across c", "lowest_plasmon_eV": 10.65, "interband_onset_eV": null, "reflectance_percent": {"450 nm": 57, "550 nm": 70, "633 nm": 77, "650 nm": 76}, "permittivity_at_633_nm": {"ε1": -15, "ε2": 10}, "dip_in_reflectance": {"wavelength_nm": 400, "reflectance_percent": 57}, "interband_ε2": {"0.5 eV": 84, "0.75 eV": 47, "1 eV": 39, "1.25 eV": 25, "1.5 eV": 17, "2 eV": 9.2, "3 eV": 7.3, "5 eV": 2.9}, "plasmonic_quality_−ε1/ε2_at_633_nm": 1.5, "colour_CIELAB": {"L*": 87, "a*": 4, "b*": 11, "C*": 12}, "sunlight_absorbed_by_an_opaque_piece_percent": 26, "daylight_through_a_10_nm_film_percent": 41, "width_of_hyperbolic_range_eV": 0.0, "absorption_of_a_small_sphere_in_water_um2_per_um3": {"400 to 700 nm": 25, "700 to 1350 nm": 3.4}, "mean_interband_ε2_from_800_to_2500_nm": 38}, "ground_state": {"method": "r²SCAN", "program": "dft", "energy_above_hull_meV_per_atom": 80, "magnetic_order": "none"}, "notes_on_the_results": {"notes": ["The free electrons' plasma energy is 4.90 eV (5.5 across c and 3.3 along c). The plasmon is given for light polarised across c, where the crystal conducts best. With the transitions between bands, the lowest plasmon lies at 10.65 eV, where that polarisation's ε₁ rises through zero and ε₂, with the free electrons' part, is 0.31.", "For light polarised across c, the ε₂ of the transitions between bands is already over 1 at 0.3 eV, the lowest energy that is looked at, so no onset is given. A clear window, in which it stays under 1 just above the plasmon, is looked for only where the plasmon lies under 5 eV.", "At 633 nm, depending on the polarisation, it reflects 78% across c and 74% along c, a contrast of 3 points by the unrounded values.", "The absorption of a small sphere of it in water has no strong, clear peak between 0.5 and 5 eV, but rises to 173 μm² per μm³ by 5 eV. The sphere's plasmon needs ε₁ near −3.5 and a small ε₂."]}, "run_times": {"this_property": ["r²SCAN single point with independent-particle optics (10 atoms, 256 k-points, 128-point k-mesh for the optics, 136 bands, k·p interpolation between the k-points): 1.7 min on 4 vCPUs (AMD EPYC)."]}}